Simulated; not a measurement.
{"formula": "Sr3Ag4In2", "space_group": "C2/m", "property": "Bader charges", "method": {"name": "r²SCAN, with Bader's analysis of the density", "program": "our DFT code", "known_error": "In our tests on over 100 crystals, our DFT code's and VASP's mean charges of an element differed by 0.01 e in the median, and by about 0.3 e at most, in perchlorates, where our DFT code's match a calculation with all the electrons."}, "notes": ["Sites are numbered by element in the order of the structure's list, and are given only where an element's atoms differ by 0.05 e or more.", "A Bader charge is not an oxidation state: in a salt it's usually smaller, and in an alloy it also counts how the atoms share the space.", "Our own script averages the atoms' charges, and gives any maximum of the density on a bond between two like atoms of a non-metal or metalloid to those atoms.", "Electrons between the atoms, as in an electride, count as an atom's unless the density has a maximum there."], "structure": {"cell": {"a": 11.729, "b": 4.879, "c": 9.36, "beta": 112.02}, "sites": [["Sr", "2a", 0, 0, 0], ["Sr", "4i", 0.3619, 0, 0.3066], ["Ag", "4i", 0.0914, 0, 0.4242], ["Ag", "4i", 0.2727, 0, 0.9337], ["In", "4i", 0.3399, 0, 0.671]], "relaxed_in": "r²SCAN", "starting_structure": "a calculated one from the Alexandria database"}, "values": {"mean_charges_e": {"Sr": 1.37, "Ag": -0.84, "In": -0.37}, "charges_of_unlike_sites_e": {"Sr1": 1.41, "Sr2": 1.35}, "mean_basin_volumes_Å3": {"Sr": 21.0, "Ag": 30.8, "In": 31.0}}, "ground_state": {"method": "r²SCAN", "program": "our DFT code", "energy_above_hull_meV_per_atom": 48, "magnetic_order": "none"}, "run_times": {"this_property": ["Our DFT code, r²SCAN single point with Bader charges (9 atoms, 400 k-points): 14 s on 16 vCPUs (AMD EPYC)."]}}